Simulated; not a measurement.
{"material": "amorphous Sn₀.₇Nb₀.₃O₂.₁₅ on InP", "family": "amorphous insulators on silicon, germanium and other cubic channels", "design": {"channel": "InP", "host": "Sn", "guest": "Nb", "share": 0.3, "nitrogen": 0}, "what": "one periodic stack of amorphous Sn₀.₇Nb₀.₃O₂.₁₅ and InP(001), with two interfaces", "formula": "In48Nb14Sn33O113P40", "method": "A stack is periodic, with two abrupt interfaces on InP(001), and has no native oxide, interlayer, hydrogen or fixed charge. Both of the channel's faces end in In. The insulator has just enough extra anions to take the electrons of the faces' cut bonds. The insulator was melted and quenched between the faces by the learned potential PET-MAD, with every mass set to 25 u, under restraints that keep the channel whole, its back bonds free of anions, the anions apart and the film unpolarised. Then r²SCAN relaxed it for up to about eight steps at one k-point, with the channel's inner planes held, and lined up the two sides by the potentials at their atoms. The insulator's edges are medians over 6 cells of the glass alone, which PET-MAD quenched and r²SCAN relaxed. They are from PBE0 with 1/ε∞ of exact exchange, in one snapshot of PET-MAD's zero-point and 300 K vibrations. The channel's edges are HSE06's at r²SCAN's lattice, with the valence edge raised as spin–orbit coupling raises r²SCAN's. The code is our DFT code, but for the channel's lattice and spin–orbit shift and the glass's ε∞, which are VASP's.", "check_against_measurements": {"summary": "This method failed its check, against internal photoemission from one group on 12 channels and photoemission from seven groups on silicon. Between channels, a change in the insulator's conduction edge over the channel's valence edge was 0.68 eV off (root mean square), where 0.5 was allowed and predicting no change gives 0.70. A change of insulator was 0.69 eV off for electrons, against 0.64, and 0.87 for holes, against 0.92. Without silica, both were about twice as far off as predicting no change. Against internal photoemission, the conduction edges of insulators other than silica lay 0.5 eV too low on silicon, on average, and 0.5 eV too high on germanium. Barriers for holes were 0.7 eV too high on average, and Al₂O₃'s and HfO₂'s on silicon 0.9 to 2.3 eV too high. Nine of the alloy channels weren't compared, SiGe among them. The channel's gap, which the barrier for electrons subtracts, is unchecked, as are the density, the permittivity and the bonds.", "properties": {}}, "caveats": ["The potential feels no long-range field, and it sets where the ions near the interface end up, and so the interface's dipole. Melting eight pairs again in r²SCAN moved their mean barriers by up to 0.7 eV, and the standard errors leave that out.", "A stack has a gap if r²SCAN gives it over 0.3 eV at its one k-point. The others are averaged in, and the mean is unsound if they are the majority.", "By our own rule, a cell is partly crystallised if its cations' strongest Bragg peak is over half a perfect crystal's. Glassy ones have 0.15 to 0.4 of it, and some lie between.", "The hybrid's gaps of these glasses can miss those of real films by about 2 eV either way. Silica's is 9.9 eV against a measured 8.9 (Afanas'ev and Stesmans, 2000)."], "this_stack": {"electron_barrier_ev": 0.165, "hole_barrier_ev": 2.785, "r2scan_gap_at_one_k_point_ev": 0.978}, "mean_of_all_stacks": {"electron_barrier_ev": 0.341, "hole_barrier_ev": 2.61, "percent_with_a_gap": 80.0}, "partly_crystallised": false, "strongest_bragg_peak_of_the_cations": 0.222, "mean_atom_of_the_channel_faces": {"bonds_to_insulator_anions": 2.688, "bonds_to_insulator_cations": 0.062, "bonds_along_the_face": 0.0, "share_with_under_four_bonds": 0.0}, "largest_force_left_ev_angstrom": 0.087, "quench_ps": 14.7, "structure_from_learned_potential": {"lattice_angstrom": [[11.81, 0.0, 0.0], [0.0, 11.81, 0.0], [0.0, 0.0, 33.761]], "sites_fractional": [["In", 0.9975, 0.0106, 0.4377], ["In", 0.2292, 0.2453, 0.4435], ["In", 0.0342, 0.4864, 0.4516], ["In", 0.2571, 0.7541, 0.4396], ["In", 0.5029, 0.9886, 0.4328], ["In", 0.7367, 0.2452, 0.4385], ["In", 0.522, 0.5285, 0.4317], ["In", 0.7695, 0.7671, 0.4401], ["P", 0.1291, 0.3761, 0.3926], ["P", 0.3698, 0.1271, 0.3971], ["P", 0.1278, 0.8789, 0.3968], ["P", 0.3735, 0.629, 0.3919], ["P", 0.6273, 0.3782, 0.3936], ["P", 0.8732, 0.1313, 0.3922], ["P", 0.637, 0.8731, 0.3912], ["P", 0.8915, 0.619, 0.4028], ["In", 0.0018, 0.2533, 0.3501], ["In", 0.2509, 0.0021, 0.3512], ["In", 0.0024, 0.7484, 0.3535], ["In", 0.2508, 0.4999, 0.3496], ["In", 0.4963, 0.2491, 0.3515], ["In", 0.7544, 0.0043, 0.3491], ["In", 0.5035, 0.7527, 0.3497], ["In", 0.7614, 0.5077, 0.3528], ["P", 0.125, 0.125, 0.3061], ["P", 0.375, 0.375, 0.3061], ["P", 0.125, 0.625, 0.3061], ["P", 0.375, 0.875, 0.3061], ["P", 0.625, 0.125, 0.3061], ["P", 0.875, 0.375, 0.3061], ["P", 0.625, 0.625, 0.3061], ["P", 0.875, 0.875, 0.3061], ["In", 0.0, 0.0, 0.2624], ["In", 0.25, 0.25, 0.2624], ["In", 0.0, 0.5, 0.2624], ["In", 0.25, 0.75, 0.2624], ["In", 0.5, 0.0, 0.2624], ["In", 0.75, 0.25, 0.2624], ["In", 0.5, 0.5, 0.2624], ["In", 0.75, 0.75, 0.2624], ["P", 0.125, 0.375, 0.2186], ["P", 0.375, 0.125, 0.2186], ["P", 0.125, 0.875, 0.2186], ["P", 0.375, 0.625, 0.2186], ["P", 0.625, 0.375, 0.2186], ["P", 0.875, 0.125, 0.2186], ["P", 0.625, 0.875, 0.2186], ["P", 0.875, 0.625, 0.2186], ["In", 0.0, 0.25, 0.1749], ["In", 0.25, 0.0, 0.1749], ["In", 0.0, 0.75, 0.1749], ["In", 0.25, 0.5, 0.1749], ["In", 0.5, 0.25, 0.1749], ["In", 0.75, 0.0, 0.1749], ["In", 0.5, 0.75, 0.1749], ["In", 0.75, 0.5, 0.1749], ["P", 0.125, 0.125, 0.1312], ["P", 0.375, 0.375, 0.1312], ["P", 0.125, 0.625, 0.1312], ["P", 0.375, 0.875, 0.1312], ["P", 0.625, 0.125, 0.1312], ["P", 0.875, 0.375, 0.1312], ["P", 0.625, 0.625, 0.1312], ["P", 0.875, 0.875, 0.1312], ["In", 0.0017, 0.0014, 0.0864], ["In", 0.2494, 0.251, 0.0858], ["In", 0.9916, 0.5091, 0.0865], ["In", 0.2428, 0.7592, 0.0887], ["In", 0.4955, 0.0042, 0.0852], ["In", 0.7504, 0.2539, 0.085], ["In", 0.5028, 0.4961, 0.0878], ["In", 0.7382, 0.7616, 0.0865], ["P", 0.1238, 0.3849, 0.046], ["P", 0.3713, 0.1275, 0.0393], ["P", 0.1327, 0.8865, 0.0411], ["P", 0.3681, 0.6258, 0.0516], ["P", 0.6251, 0.3798, 0.0399], ["P", 0.8777, 0.1246, 0.0401], ["P", 0.6093, 0.8761, 0.0403], ["P", 0.87, 0.6443, 0.0446], ["In", 0.0176, 0.2478, 0.002], ["In", 0.2596, 0.9993, 0.9895], ["In", 0.9972, 0.7719, 0.997], ["In", 0.2479, 0.5187, 0.0014], ["In", 0.4946, 0.2528, 0.9941], ["In", 0.7372, 0.0044, 0.9984], ["In", 0.4676, 0.7303, 0.9968], ["In", 0.7281, 0.5365, 0.002], ["O", 0.4384, 0.0093, 0.876], ["O", 0.5934, 0.4442, 0.7538], ["O", 0.224, 0.6137, 0.5706], ["Sn", 0.7237, 0.5856, 0.6048], ["O", 0.6374, 0.6448, 0.4551], ["O", 0.2354, 0.7997, 0.8854], ["O", 0.2277, 0.3337, 0.7995], ["Sn", 0.143, 0.6488, 0.5215], ["O", 0.9028, 0.9299, 0.5649], ["Sn", 0.6653, 0.1471, 0.9188], ["O", 0.6785, 0.5722, 0.5488], ["O", 0.5447, 0.0946, 0.696], ["O", 0.1573, 0.1931, 0.7514], ["O", 0.198, 0.5808, 0.8304], ["Sn", 0.2177, 0.9187, 0.7685], ["Sn", 0.283, 0.4276, 0.845], ["O", 0.8323, 0.0458, 0.8023], ["O", 0.1849, 0.4513, 0.9475], ["Sn", 0.3283, 0.1837, 0.78], ["O", 0.7666, 0.164, 0.6614], ["O", 0.6054, 0.884, 0.917], ["Nb", 0.5612, 0.5169, 0.8012], ["O", 0.2938, 0.8347, 0.7139], ["Sn", 0.5562, 0.26, 0.7272], ["O", 0.5263, 0.1811, 0.7791], ["O", 0.5789, 0.4659, 0.9322], ["O", 0.7971, 0.0474, 0.9395], ["O", 0.9829, 0.2848, 0.549], ["Sn", 0.5817, 0.9205, 0.8589], ["O", 0.8279, 0.4545, 0.5976], ["O", 0.4002, 0.9408, 0.5709], ["O", 0.6293, 0.6709, 0.9755], ["O", 0.4565, 0.7934, 0.866], ["O", 0.7208, 0.1924, 0.7424], ["Sn", 0.9756, 0.4418, 0.5728], ["O", 0.5147, 0.8818, 0.6585], ["O", 0.7341, 0.612, 0.6675], ["O", 0.2651, 0.185, 0.5855], ["Sn", 0.8159, 0.9523, 0.5137], ["Sn", 0.8299, 0.4118, 0.8054], ["O", 0.2053, 0.1878, 0.8883], ["O", 0.6609, 0.0791, 0.8641], ["Nb", 0.3691, 0.1577, 0.8884], ["Sn", 0.9135, 0.9308, 0.9207], ["O", 0.3295, 0.3494, 0.8993], ["O", 0.6931, 0.7828, 0.8272], ["O", 0.6737, 0.3473, 0.6937], ["O", 0.4593, 0.2561, 0.6256], ["Sn", 0.0708, 0.3257, 0.7724], ["Sn", 0.6527, 0.7696, 0.6757], ["O", 0.7424, 0.5687, 0.8016], ["O", 0.2985, 0.7721, 0.7901], ["O", 0.3654, 0.6151, 0.9614], ["Sn", 0.6092, 0.5057, 0.6889], ["O", 0.8888, 0.8903, 0.464], ["Sn", 0.3875, 0.8758, 0.5143], ["O", 0.0135, 0.2108, 0.8147], ["O", 0.4229, 0.4577, 0.8102], ["O", 0.7158, 0.8075, 0.5015], ["Sn", 0.4333, 0.4236, 0.6221], ["O", 0.1198, 0.4034, 0.8735], ["O", 0.3568, 0.3147, 0.4817], ["Sn", 0.0406, 0.4697, 0.6671], ["Sn", 0.3002, 0.424, 0.7057], ["O", 0.0096, 0.7437, 0.5358], ["O", 0.3875, 0.3851, 0.979], ["O", 0.6149, 0.734, 0.6157], ["Sn", 0.7104, 0.7612, 0.934], ["O", 0.0898, 0.9395, 0.7302], ["Sn", 0.6846, 0.1343, 0.8007], ["Nb", 0.9636, 0.7955, 0.584], ["Nb", 0.8364, 0.2619, 0.705], ["O", 0.1028, 0.131, 0.4662], ["O", 0.726, 0.7853, 0.7294], ["O", 0.4097, 0.4198, 0.5641], ["O", 0.3618, 0.0423, 0.6426], ["O", 0.8471, 0.492, 0.8616], ["O", 0.1562, 0.2008, 0.9664], ["O", 0.0437, 0.5515, 0.6124], ["O", 0.0625, 0.3414, 0.6227], ["O", 0.9059, 0.0951, 0.497], ["O", 0.2561, 0.2832, 0.6673], ["Sn", 0.625, 0.8187, 0.7725], ["O", 0.8294, 0.807, 0.8906], ["Sn", 0.0407, 0.5477, 0.8519], ["O", 0.0698, 0.6069, 0.989], ["O", 0.9636, 0.0354, 0.8784], ["O", 0.6024, 0.9672, 0.8018], ["O", 0.2956, 0.0604, 0.724], ["O", 0.11, 0.0953, 0.6496], ["O", 0.6055, 0.2957, 0.4985], ["Sn", 0.405, 0.9639, 0.6952], ["O", 0.4908, 0.8601, 0.7391], ["O", 0.4623, 0.4135, 0.6837], ["O", 0.2407, 0.7902, 0.5056], ["Nb", 0.4646, 0.3661, 0.5153], ["O", 0.5297, 0.6576, 0.7001], ["O", 0.6949, 0.0349, 0.5406], ["O", 0.6174, 0.4626, 0.8529], ["O", 0.3836, 0.293, 0.7377], ["O", 0.0116, 0.614, 0.904], ["O", 0.7336, 0.2989, 0.9095], ["O", 0.4715, 0.1959, 0.5479], ["O", 0.0812, 0.956, 0.8074], ["O", 0.3385, 0.7327, 0.6283], ["O", 0.4123, 0.8357, 0.4567], ["Nb", 0.4212, 0.1251, 0.6], ["O", 0.4837, 0.7539, 0.5419], ["O", 0.0253, 0.5186, 0.5219], ["O", 0.3263, 0.5592, 0.7387], ["Sn", 0.3134, 0.7051, 0.8462], ["Sn", 0.6087, 0.6729, 0.5121], ["Nb", 0.1997, 0.6529, 0.625], ["Sn", 0.9996, 0.509, 0.948], ["O", 0.8969, 0.3348, 0.7562], ["O", 0.043, 0.8926, 0.9539], ["Sn", 0.4083, 0.4812, 0.9299], ["O", 0.1078, 0.3392, 0.4803], ["O", 0.8966, 0.3943, 0.6806], ["O", 0.9603, 0.1689, 0.7076], ["O", 0.6288, 0.1409, 0.9772], ["O", 0.708, 0.6329, 0.8943], ["Sn", 0.4687, 0.8129, 0.6033], ["O", 0.1568, 0.6155, 0.4641], ["O", 0.9961, 0.3377, 0.9448], ["Sn", 0.1164, 0.0872, 0.7082], ["O", 0.3691, 0.5583, 0.8764], ["O", 0.2903, 0.4964, 0.6433], ["O", 0.5781, 0.0639, 0.6092], ["O", 0.4938, 0.5139, 0.4937], ["Nb", 0.9773, 0.0607, 0.8241], ["O", 0.3013, 0.0355, 0.9311], ["O", 0.4948, 0.2047, 0.9203], ["O", 0.8466, 0.7091, 0.6014], ["O", 0.1263, 0.4099, 0.7178], ["O", 0.386, 0.2167, 0.8388], ["Nb", 0.1725, 0.2249, 0.6277], ["O", 0.8789, 0.3194, 0.4679], ["O", 0.8203, 0.5036, 0.9491], ["Nb", 0.9875, 0.2368, 0.4962], ["O", 0.5842, 0.4973, 0.6271], ["Nb", 0.6584, 0.0534, 0.6562], ["O", 0.0998, 0.7842, 0.6144], ["Nb", 0.707, 0.4509, 0.9004], ["Sn", 0.3603, 0.8845, 0.9107], ["Sn", 0.5857, 0.1254, 0.5118], ["O", 0.5212, 0.6713, 0.7856], ["Nb", 0.7996, 0.6713, 0.8469], ["O", 0.6466, 0.1002, 0.4566], ["Nb", 0.1579, 0.304, 0.9229], ["O", 0.8237, 0.8404, 0.9698], ["O", 0.9452, 0.6821, 0.8302], ["O", 0.4595, 0.0198, 0.4936], ["O", 0.9984, 0.4593, 0.8031], ["O", 0.3761, 0.8597, 0.9692], ["Sn", 0.3919, 0.7109, 0.7379], ["O", 0.1322, 0.6128, 0.6749], ["O", 0.736, 0.2849, 0.822], ["O", 0.735, 0.9179, 0.6608], ["O", 0.3032, 0.03, 0.8013]]}, "structure_after_r2scan": {"lattice_angstrom": [[11.81, 0.0, 0.0], [0.0, 11.81, 0.0], [0.0, 0.0, 33.761]], "sites_fractional": [["In", 0.9947, 0.0002, 0.4388], ["In", 0.2275, 0.2396, 0.4427], ["In", 0.0296, 0.4767, 0.4498], ["In", 0.2519, 0.7449, 0.4387], ["In", 0.4974, 0.979, 0.4324], ["In", 0.738, 0.2329, 0.435], ["In", 0.5184, 0.5221, 0.4313], ["In", 0.7663, 0.7572, 0.4404], ["P", 0.1285, 0.3709, 0.3921], ["P", 0.368, 0.121, 0.3974], ["P", 0.1246, 0.8727, 0.3969], ["P", 0.371, 0.6226, 0.3916], ["P", 0.6251, 0.3723, 0.3939], ["P", 0.8745, 0.1208, 0.3914], ["P", 0.6351, 0.8655, 0.3921], ["P", 0.8887, 0.6113, 0.4029], ["In", 0.9992, 0.2495, 0.3498], ["In", 0.2477, 0.9985, 0.3512], ["In", 0.9982, 0.7437, 0.3533], ["In", 0.2477, 0.4964, 0.3488], ["In", 0.4933, 0.2449, 0.3514], ["In", 0.7491, 0.9984, 0.3489], ["In", 0.5002, 0.7488, 0.3496], ["In", 0.7573, 0.5034, 0.3526], ["P", 0.125, 0.125, 0.3061], ["P", 0.375, 0.375, 0.3061], ["P", 0.125, 0.625, 0.3061], ["P", 0.375, 0.875, 0.3061], ["P", 0.625, 0.125, 0.3061], ["P", 0.875, 0.375, 0.3061], ["P", 0.625, 0.625, 0.3061], ["P", 0.875, 0.875, 0.3061], ["In", 0.0, 0.0, 0.2624], ["In", 0.25, 0.25, 0.2624], ["In", 0.0, 0.5, 0.2624], ["In", 0.25, 0.75, 0.2624], ["In", 0.5, 0.0, 0.2624], ["In", 0.75, 0.25, 0.2624], ["In", 0.5, 0.5, 0.2624], ["In", 0.75, 0.75, 0.2624], ["P", 0.125, 0.375, 0.2186], ["P", 0.375, 0.125, 0.2186], ["P", 0.125, 0.875, 0.2186], ["P", 0.375, 0.625, 0.2186], ["P", 0.625, 0.375, 0.2186], ["P", 0.875, 0.125, 0.2186], ["P", 0.625, 0.875, 0.2186], ["P", 0.875, 0.625, 0.2186], ["In", 0.0, 0.25, 0.1749], ["In", 0.25, 0.0, 0.1749], ["In", 0.0, 0.75, 0.1749], ["In", 0.25, 0.5, 0.1749], ["In", 0.5, 0.25, 0.1749], ["In", 0.75, 0.0, 0.1749], ["In", 0.5, 0.75, 0.1749], ["In", 0.75, 0.5, 0.1749], ["P", 0.125, 0.125, 0.1312], ["P", 0.375, 0.375, 0.1312], ["P", 0.125, 0.625, 0.1312], ["P", 0.375, 0.875, 0.1312], ["P", 0.625, 0.125, 0.1312], ["P", 0.875, 0.375, 0.1312], ["P", 0.625, 0.625, 0.1312], ["P", 0.875, 0.875, 0.1312], ["In", 0.0015, 0.0005, 0.0866], ["In", 0.2489, 0.2504, 0.0863], ["In", 0.9924, 0.5081, 0.0871], ["In", 0.2435, 0.7589, 0.0885], ["In", 0.4961, 0.0021, 0.0853], ["In", 0.7514, 0.2519, 0.086], ["In", 0.502, 0.4974, 0.0884], ["In", 0.7386, 0.7608, 0.0863], ["P", 0.1239, 0.3849, 0.0455], ["P", 0.3699, 0.125, 0.0395], ["P", 0.1331, 0.8869, 0.0405], ["P", 0.3672, 0.6242, 0.0506], ["P", 0.6266, 0.3799, 0.0409], ["P", 0.8748, 0.1219, 0.0397], ["P", 0.6068, 0.8718, 0.0391], ["P", 0.8717, 0.6427, 0.044], ["In", 0.0171, 0.2452, 0.0037], ["In", 0.2568, 0.0011, 0.989], ["In", 0.999, 0.7692, 0.9975], ["In", 0.2488, 0.5156, 0.0004], ["In", 0.4964, 0.2535, 0.998], ["In", 0.7322, 0.0038, 0.9986], ["In", 0.4668, 0.7258, 0.9955], ["In", 0.7288, 0.5346, 0.0025], ["O", 0.431, 0.9965, 0.8744], ["O", 0.5948, 0.4299, 0.754], ["O", 0.2126, 0.593, 0.5686], ["Sn", 0.7139, 0.5628, 0.6053], ["O", 0.6344, 0.6367, 0.4557], ["O", 0.2295, 0.7881, 0.8846], ["O", 0.2203, 0.3214, 0.7977], ["Sn", 0.1351, 0.6399, 0.52], ["O", 0.8936, 0.9132, 0.5681], ["Sn", 0.6606, 0.1387, 0.9181], ["O", 0.6671, 0.5518, 0.5493], ["O", 0.539, 0.0688, 0.6973], ["O", 0.1501, 0.1727, 0.7516], ["O", 0.1938, 0.5666, 0.8304], ["Sn", 0.2109, 0.8967, 0.7697], ["Sn", 0.278, 0.4124, 0.844], ["O", 0.8294, 0.0265, 0.8032], ["O", 0.1854, 0.4473, 0.9458], ["Sn", 0.3158, 0.1655, 0.7802], ["O", 0.7604, 0.136, 0.6625], ["O", 0.6023, 0.873, 0.9161], ["Nb", 0.5575, 0.4989, 0.8021], ["O", 0.2871, 0.8097, 0.7134], ["Sn", 0.5512, 0.23, 0.7277], ["O", 0.5266, 0.1631, 0.7811], ["O", 0.5765, 0.454, 0.9308], ["O", 0.7905, 0.0383, 0.9387], ["O", 0.9823, 0.2738, 0.5489], ["Sn", 0.5743, 0.9091, 0.8589], ["O", 0.8195, 0.4341, 0.5958], ["O", 0.3953, 0.922, 0.5715], ["O", 0.6281, 0.6634, 0.9743], ["O", 0.4511, 0.7807, 0.8659], ["O", 0.7189, 0.1663, 0.7428], ["Sn", 0.9628, 0.4308, 0.568], ["O", 0.5076, 0.8581, 0.6588], ["O", 0.7266, 0.5885, 0.6686], ["O", 0.2607, 0.163, 0.5871], ["Sn", 0.8167, 0.9394, 0.5151], ["Sn", 0.8241, 0.3993, 0.8044], ["O", 0.2, 0.1803, 0.8897], ["O", 0.6563, 0.0663, 0.8635], ["Nb", 0.3634, 0.1463, 0.8878], ["Sn", 0.9093, 0.9215, 0.9211], ["O", 0.3278, 0.3387, 0.8982], ["O", 0.6883, 0.7649, 0.8265], ["O", 0.6635, 0.3195, 0.6941], ["O", 0.4564, 0.2319, 0.627], ["Sn", 0.0628, 0.3082, 0.7718], ["Sn", 0.6438, 0.7447, 0.6762], ["O", 0.7408, 0.555, 0.8003], ["O", 0.2931, 0.7528, 0.7904], ["O", 0.3676, 0.6093, 0.9587], ["Sn", 0.6031, 0.4811, 0.6909], ["O", 0.8832, 0.8793, 0.4642], ["Sn", 0.385, 0.8607, 0.5141], ["O", 0.0095, 0.1935, 0.8142], ["O", 0.4195, 0.4363, 0.8096], ["O", 0.7169, 0.7927, 0.5045], ["Sn", 0.4291, 0.3982, 0.6234], ["O", 0.116, 0.3897, 0.8725], ["O", 0.3556, 0.3036, 0.4822], ["Sn", 0.0316, 0.4407, 0.6656], ["Sn", 0.2927, 0.4008, 0.706], ["O", 0.004, 0.7351, 0.536], ["O", 0.3845, 0.3775, 0.9782], ["O", 0.6057, 0.7093, 0.6161], ["Sn", 0.7099, 0.753, 0.9331], ["O", 0.0816, 0.9134, 0.732], ["Sn", 0.6836, 0.1174, 0.802], ["Nb", 0.9548, 0.7767, 0.5851], ["Nb", 0.8292, 0.2367, 0.7048], ["O", 0.102, 0.1244, 0.4644], ["O", 0.7157, 0.7655, 0.7297], ["O", 0.4096, 0.4025, 0.5656], ["O", 0.356, 0.018, 0.6427], ["O", 0.8441, 0.4778, 0.8608], ["O", 0.1565, 0.1949, 0.9678], ["O", 0.0404, 0.5195, 0.6104], ["O", 0.06, 0.3089, 0.6268], ["O", 0.9149, 0.0772, 0.4984], ["O", 0.2561, 0.2579, 0.6697], ["Sn", 0.6166, 0.7995, 0.7731], ["O", 0.8272, 0.7991, 0.889], ["Sn", 0.036, 0.5317, 0.8512], ["O", 0.0709, 0.6037, 0.9878], ["O", 0.9596, 0.0272, 0.8792], ["O", 0.5978, 0.9494, 0.8015], ["O", 0.2854, 0.0357, 0.7239], ["O", 0.1077, 0.0655, 0.6517], ["O", 0.5995, 0.2873, 0.5026], ["Sn", 0.3955, 0.9403, 0.6948], ["O", 0.4829, 0.8395, 0.7394], ["O", 0.4546, 0.3938, 0.6848], ["O", 0.2355, 0.7797, 0.5062], ["Nb", 0.4616, 0.3611, 0.5152], ["O", 0.5205, 0.634, 0.7], ["O", 0.6971, 0.0303, 0.5387], ["O", 0.6173, 0.4515, 0.8527], ["O", 0.3801, 0.2689, 0.7383], ["O", 0.0064, 0.602, 0.9026], ["O", 0.7336, 0.2877, 0.9078], ["O", 0.4651, 0.1691, 0.5491], ["O", 0.0776, 0.9371, 0.8091], ["O", 0.3306, 0.7088, 0.6264], ["O", 0.4065, 0.8242, 0.4562], ["Nb", 0.4167, 0.1031, 0.5994], ["O", 0.4804, 0.7386, 0.5418], ["O", 0.011, 0.5133, 0.5188], ["O", 0.3149, 0.5387, 0.7381], ["Sn", 0.3095, 0.69, 0.847], ["Sn", 0.6081, 0.6601, 0.5128], ["Nb", 0.1925, 0.6256, 0.6236], ["Sn", 0.9992, 0.5039, 0.9484], ["O", 0.8896, 0.3179, 0.7555], ["O", 0.042, 0.8873, 0.9528], ["Sn", 0.4057, 0.4713, 0.929], ["O", 0.1036, 0.3309, 0.4801], ["O", 0.8854, 0.3702, 0.6796], ["O", 0.9549, 0.1462, 0.7082], ["O", 0.624, 0.1392, 0.9763], ["O", 0.7114, 0.6216, 0.8944], ["Sn", 0.4613, 0.7916, 0.6032], ["O", 0.1524, 0.606, 0.4632], ["O", 0.9962, 0.3326, 0.9452], ["Sn", 0.1076, 0.0614, 0.71], ["O", 0.3691, 0.545, 0.8744], ["O", 0.2846, 0.4724, 0.6427], ["O", 0.5747, 0.0387, 0.6097], ["O", 0.486, 0.5077, 0.4933], ["Nb", 0.9742, 0.0442, 0.8249], ["O", 0.2958, 0.0275, 0.929], ["O", 0.4934, 0.194, 0.9157], ["O", 0.8404, 0.6829, 0.6001], ["O", 0.1186, 0.3871, 0.7174], ["O", 0.3732, 0.1996, 0.8369], ["Nb", 0.1707, 0.1969, 0.6308], ["O", 0.8747, 0.3033, 0.4684], ["O", 0.8189, 0.4929, 0.949], ["Nb", 0.9873, 0.2253, 0.4955], ["O", 0.5805, 0.4708, 0.6288], ["Nb", 0.6513, 0.026, 0.6567], ["O", 0.0909, 0.7559, 0.6145], ["Nb", 0.7085, 0.4408, 0.9016], ["Sn", 0.3525, 0.8742, 0.9102], ["Sn", 0.5822, 0.1155, 0.5108], ["O", 0.5132, 0.6524, 0.7857], ["Nb", 0.7979, 0.6584, 0.8463], ["O", 0.6373, 0.0979, 0.4549], ["Nb", 0.1556, 0.2972, 0.924], ["O", 0.823, 0.8305, 0.9686], ["O", 0.9428, 0.6666, 0.8288], ["O", 0.4623, 0.0021, 0.4942], ["O", 0.9928, 0.4429, 0.8024], ["O", 0.3724, 0.8546, 0.9683], ["Sn", 0.3856, 0.6883, 0.7383], ["O", 0.12, 0.5848, 0.6729], ["O", 0.7339, 0.2701, 0.8211], ["O", 0.7281, 0.8903, 0.6603], ["O", 0.2985, 0.01, 0.8007]]}, "definitions": "The barrier for holes is the channel's valence edge less the insulator's, and that for electrons is the insulator's conduction edge less the channel's. By our own rule, the glass's valence edge passes over one filled level for every 20 anions, which in oxides usually puts it 0.2 to 0.7 eV under the highest, and with nitrogen can put it further. Its conduction edge passes over up to as many empty levels that are spread over fewer than ten atoms.", "run_times": ["r²SCAN and HSE06 on the channel's crystal in our DFT code (8 atoms): 28 s on 16 vCPUs (AMD EPYC).", "melt, quench and vibrations of the glass with PET-MAD, 6 runs (104 atoms): 2,108 to 2,240 s each on 4 vCPUs (AMD EPYC).", "r²SCAN relaxation of the glass in our DFT code, 6 runs (104 atoms): 143 to 1,644 s each on 16 vCPUs (AMD EPYC, Intel Xeon).", "levels of the glass in our DFT code, once with HSE06 and twice with dielectric-dependent PBE0, 6 runs (104 atoms): 312 to 938 s each on 16 vCPUs (AMD EPYC, Intel Xeon).", "melt and quench of the insulator on the channel with PET-MAD, 10 runs (248 atoms): 744 to 1,378 s each on 16 vCPUs (AMD EPYC, Intel Xeon).", "r²SCAN relaxation of the stack in our DFT code, 10 runs (248 atoms): 224 to 443 s each on 16 vCPUs (AMD EPYC, Intel Xeon)."]}